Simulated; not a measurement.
{"formula": "MgS", "space_group": "P6_3mc", "property": "dielectric response", "method": {"name": "r²SCAN perturbation theory, at 0 K", "program": "dft", "known_error": "In our tests against measurements, in r²SCAN, electronic permittivities of main-group and closed-shell compounds were typically 4% too high (65 crystals), and static ones under 20 were 4% off (85, mostly measured at room temperature)."}, "notes": ["The indices and the reflectance, at normal incidence, hold well below the gap and above the vibrations, and the polarisability is by Clausius and Mossotti's relation. A single permittivity is a mean over directions, and the single index and the reflectance follow from the mean electronic permittivity. The principal indices are listed lowest first, and the birefringence is their spread.", "Tensors have x along a and y in the plane of a and b, and a Born tensor is that of the atom at its site's listed position, with a row for each direction of the field.", "The listed frequencies are harmonic, at Γ and transverse, with each degenerate set given once. Stability away from Γ wasn't calculated.", "The static permittivity is for a cell that keeps its shape, so it leaves out any part from a piezoelectric strain.", "The remaining notes are on the crystal's structure and ground state.", "The gap in r²SCAN is typically 20 to 30% too narrow, by our tests."], "values": {"static_permittivity": 6.33, "electronic_permittivity": 3.76, "ionic_permittivity": 2.57, "refractive_index": 1.94, "principal_refractive_indices": [1.931, 1.931, 1.953], "birefringence": 0.022, "reflectance_below_the_gap": 0.102, "electronic_polarisability_Å3_per_formula_unit": 5.19, "static_permittivity_tensor": [[6.14, 0, 0], [0, 6.14, 0], [0, 0, 6.71]], "electronic_permittivity_tensor": [[3.73, 0, 0], [0, 3.73, 0], [0, 0, 3.82]], "born_charges_e": [{"site": "Mg", "mean": 1.91, "tensor": [[1.88, 0, 0], [0, 1.88, 0], [0, 0, 1.95]]}, {"site": "S", "mean": -1.91, "tensor": [[-1.88, 0, 0], [0, -1.88, 0], [0, 0, -1.95]]}], "infrared_active_frequencies_cm-1": [322, 340], "permittivity_that_each_adds": [0.96, 1.61], "other_optical_frequencies_cm-1": [93, 276, 331, 334], "highest_polar_longitudinal_frequency_cm-1": 436}, "measured": ["Measured on MgS (rock-salt, Fm-3m): electronic permittivity 5.11.", "Measured on MgS (Fm-3m): highest zone-centre phonon 240 cm⁻¹ (infrared spectroscopy).", "Measured on MgS (Fm-3m): refractive index 2.271 (at 589 nm, 298 K).", "Measured on MgS (B1, Fm-3m): refractive index 2.271 (at 589 nm).", "Measured on MgS (rock salt, Fm-3m): static permittivity 11.", "Measured on MgS (NaCl type, Fm-3m): zone-centre LO phonon 430 cm⁻¹."], "structure": {"cell": {"a": 4.029, "c": 6.455}, "sites": [["Mg", "2b", "1/3", "2/3", 0], ["S", "2b", "1/3", "2/3", 0.3806]], "relaxed_in": "r²SCAN", "starting_structure": "a calculated one from the Open Quantum Materials Database"}, "ground_state": {"method": "r²SCAN", "program": "dft", "energy_above_hull_meV_per_atom": 23, "magnetic_order": "none"}, "notes_on_the_results": {"notes": ["Of the 2.57 that the ions add to the mean permittivity, 1.61 comes from the vibration at 340 cm⁻¹ (kinetic energy 57% Mg and 43% S) and 0.96 from that at 322 cm⁻¹ (57% Mg and 43% S). The polar vibrations' mean frequency, weighted by what each adds and taken over inverse squares, is 333 cm⁻¹.", "The lowest optical vibration's kinetic energy is 55% S and 45% Mg, and the highest one's 57% Mg and 43% S.", "The remaining notes are on the crystal's structure and ground state.", "The crystal lies 23 meV per atom above another structure of this formula, a measured one (COD 9008672) in space group Fm-3m."]}, "run_times": {"this_property": ["r²SCAN DFPT Γ-point phonons, permittivity and Born charges with their ground state (4 atoms, 144 k-points, further k-points of its own for the field's response): 23 s on 4 vCPUs (Intel Xeon)."]}}